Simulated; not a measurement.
{"fragment": "CH3", "formula": "CH3", "covered_by": "acac*, 3 in the cell, or 1.9 a nm²", "abbreviations": {"acac": "acetylacetonate, C5H7O2"}, "face": "Ir(111)", "about": "Part of a network of reactions for the thermal atomic layer deposition of Ir on itself. The slab was cut from the crystal at rev-vdW-DF2's lattice (a = 3.859 Å), and is 11.1 Å thick, with its lowest 67% of atoms held. In rev-vdW-DF2's tests of this slab with Cl, CO and an adatom, a finer k-mesh than the energies' moved an energy of adsorption by up to 0.02 eV (1.0%), a wider cell (where the site was the same) by 0.05 eV (2.3%), and more held layers by 0.06 eV (2.9%), where the percentages are of those energies' mean size.", "method": "Plane-wave PAW DFT in our DFT code. rev-vdW-DF2 made the structures and vibrations, from starts that learned potentials proposed, and r²SCAN+rVV10, optB88-vdW and RPBE are single points on those structures. optB88-vdW is close kin to rev-vdW-DF2, so their agreement shows little. RPBE has no dispersion, so it binds large fragments too weakly, to the slab and to each other. A star marks what is adsorbed. Energies are electronic, with no zero-point energy unless they say so. PET-MAD ran with D3 dispersion. The slab is Ir150, with its lowest 100 atoms held, in a cell of 1.61 nm² by 30 Å, with a dipole correction. Its k-mesh is 2×2 shifted for structures and 3×3 shifted for energies, which are extrapolated from a Gaussian smearing of 0.2 eV. Each energy had a search for lower electronic states. rev-vdW-DF2's also tested for a magnet, and the other methods have spin only where it found one. In a bond or a structure the slab's atoms are marked (s) and the layer's (l), and z is from the slab's highest atom under the layer alone. Atoms count as bonded within 1.22 times the sum of their covalent radii plus 0.1 Å, and hollows of different stacking aren't told apart. Wavenumbers are with the slab held still, so by the reduced mass the stretch of a bond to one of its atoms is too low, by up to about half where that atom is much the lighter. The layer is held still too, so the stretch of a heavy atom's bond to one of its light atoms can be several times too low. The layer's copies are spectators, and whatever the equation names is added to them. Every structure has that same count, which stay whole on the slab but are arranged anew, and its energy is taken against the layer alone, as its own search arranged it, which needn't be the lowest way. What is added can squeeze the spectators into the rest of a small cell, which can cost more than on a wide face at this coverage. Only a metal atom that is added, bare or in a complex, may bond to spectators, and not if one of its ligands is their like. Any other bond to one counts as another species, and so as another step. Whether such a layer would form, or last at a process's temperature, isn't tested here.", "the_layer_alone_in_rev-vdW-DF2": {"copies_by_their_bonds": {"C to 1 Ir (×2); O to 1 Ir (×2)": 3}}, "known_errors": ["Against 9 binding energies of H, O and small molecules on Ru, Rh and Ir, derived from measurements, the mean absolute error was 0.33 eV (29% of the mean size) in rev-vdW-DF2, 0.49 (43%) in r²SCAN+rVV10, 0.33 (29%) in optB88-vdW and 0.29 (25%) in RPBE. In rev-vdW-DF2, all of them were too strong. RPBE's error is mostly that of NH₃ and two alkanes, which it binds too weakly or not at all. In rev-vdW-DF2, 7 differences between them of over 0.2 eV (0.61 on average) were 25% off, and 100% had the right sign. So rev-vdW-DF2 missed our pass mark (0.2 eV and 25%, with differences under 50% off and 85% right in sign). Trends between faces are barely tested. No measured case had a halogen, a precursor or a large ligand, or was on Mo or a compound.", "That check is of clean faces. Among spectators only two values were checked, water's binding among O on Ru and CO's barrier to burning among O on Rh (with 0.44 of a layer, against the measured 0.5), and the mean absolute error was 0.18 eV (20% of the mean size) in rev-vdW-DF2, 0.33 (37%) in r²SCAN+rVV10, 0.18 (21%) in optB88-vdW and 0.27 (30%) in RPBE. These are too few for a pass.", "A lower arrangement may exist. A fragment that is no step's reactant has seldom had such a start.", "Of 161 random states and tops on covered faces, a search twice as long from another seed found one lower by over 0.1 eV for 29 (18%), by 1.12 eV at most, and only a higher one for 25. It found one for 1 of the 2 that had none.", "In 14 random cases with no spin in the narrower cells, VASP's r²SCAN+rVV10 gave the saddles' heights over their two ends within 0.008 eV of this program's on average (1.0% of their mean size), and 0.04 eV at worst."], "search": "The learned potential PET-MAD relaxed 73 starts, and then 32 changes to the lowest. Some were set aside, as a spectator broke up (13 starts); it bonded to a spectator (1 start). Another learned potential relaxed the lowest again. DFT relaxed 4 of the proposed structures.", "reaction": "CH3(g) → CH3*", "its_energy_eV": {"covered": {"rev-vdW-DF2": -2.22, "r²SCAN+rVV10": -2.14, "optB88-vdW": -2.21, "RPBE": -1.72, "range": "0.50 eV, 24% of their mean size (0.08 eV without RPBE)", "signs": "agree"}, "clean": {"rev-vdW-DF2": -2.22, "r²SCAN+rVV10": -2.16, "optB88-vdW": -2.19, "RPBE": -1.69}}, "rise_from_the_clean_face_eV": {"rev-vdW-DF2": 0.0, "r²SCAN+rVV10": 0.02, "optB88-vdW": -0.02, "RPBE": -0.04, "range": "0.06 eV, of values near zero (0.04 eV without RPBE)", "signs": "too near zero to tell"}, "in_rev-vdW-DF2": {"bonded": "C to 1 Ir", "bonded_on_the_clean_face": "C to 1 Ir", "bonds_to_the_slab_Å": {"C1–Ir(s)": [2.12]}, "own_bonds_Å": {"C1–H2": 1.1, "C1–H3": 1.1, "C1–H4": 1.1}, "bader_charge_e": -0.14, "bader_charges_e": {"C1": -0.14, "H2": 0.0, "H3": 0.01, "H4": -0.01}, "work_function_eV": {"the_layer_alone": 4.07, "with_it": 4.05}, "wavenumbers_cm-1": "110 125 158 481 747 755 1166 1378 1386 2927 3011 3017", "to_the_nearest_spectators_Å": ["C1–O(l) 3.03", "H4–H(l) 3.22", "H3–H(l) 3.35"], "structure_Å": "C1 0.00 0.00 2.14; H2 0.47 0.92 2.52; H3 -1.04 -0.06 2.51; H4 0.57 -0.88 2.49; Ir(s) -0.02 0.07 0.03; O(l) -1.71 2.49 2.06; H(l) -0.51 -3.85 3.09; H(l) -4.26 0.78 2.86"}, "notes": ["Some of the clean face's values are from a cell of another width."], "run_times": ["a search for a fragment's layers with the learned potential PET-MAD (276 atoms): 7,503 s on 16 vCPUs (AMD EPYC).", "anneals by molecular dynamics, and relaxations with a learned potential, and not DFT (192 atoms): 112 s on one shared H100.", "relaxations with a learned potential, and not DFT, 2 runs (192 to 196 atoms): 3 s each on one shared H100.", "rev-vdW-DF2 relaxation of a slab in our DFT code, 8 runs (192 to 196 atoms): 478 to 1,482 s each on 16 vCPUs (AMD EPYC, Intel Xeon).", "a run of our DFT code that needed more memory, 3 runs (192 to 196 atoms): 279 to 356 s each on 16 vCPUs (AMD EPYC).", "rev-vdW-DF2 single point on a slab in our DFT code, with a search for lower electronic states, 3 runs (192 to 196 atoms): 755 to 879 s each on 32 vCPUs (AMD EPYC).", "a search for a fragment's poses with the learned potential PET-MAD (154 atoms): 278 s on 16 vCPUs (AMD EPYC).", "a search for a fragment's poses among spectators with the learned potential PET-MAD (196 atoms): 940 s on 16 vCPUs (AMD EPYC).", "r²SCAN+rVV10 single point on a slab in our DFT code, with a search for lower electronic states, 2 runs (192 to 196 atoms): 911 to 957 s each on 16 vCPUs (AMD EPYC).", "optB88-vdW single point on a slab in our DFT code, with a search for lower electronic states, 2 runs (192 to 196 atoms): 239 to 366 s each on 16 vCPUs (AMD EPYC).", "RPBE single point on a slab in our DFT code, with a search for lower electronic states, 2 runs (192 to 196 atoms): 189 to 283 s each on 16 vCPUs (AMD EPYC).", "rev-vdW-DF2 single point on a slab in our DFT code, with a search for lower electronic states (192 atoms): 160 s on 16 vCPUs (AMD EPYC).", "rev-vdW-DF2 force constants of an adsorbate by finite differences in our DFT code (196 atoms): 1,517 s on 16 vCPUs (Intel Xeon)."]}